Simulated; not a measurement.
{"reaction": "[Hg(NH₂OH)(H₂O)₅]²⁺ + NH₂OH ⇌ [Hg(NH₂OH)₂(H₂O)₂]²⁺ + 3 H₂O", "what": "Binding of NH₂OH, to give Hg(II) with 2 × hydroxylamine, at a net charge of +2", "ligand": {"name": "hydroxylamine", "as_a_neutral_molecule": "NH₂OH", "SMILES_without_its_movable_protons,_and_with_its_donors_numbered": "[NH2:1][O-:2]"}, "about": "An equilibrium in water at 25 °C and infinite dilution, of the sort that decides what wet etches, cleans and polishes dissolve and keep in solution. A complex here has one central atom, and is given in its lowest form found, with whatever number of bound waters that has. Ions and ligands are crossed to fill series, so many of these species would really precipitate, polymerise or react further, or form too slowly to be seen, and none of that is considered.", "series": ["Binding of NH₂OH, to give M(II) with 2 × hydroxylamine, at a net charge of +2", "Binding of L, with a charge of 0, to give Hg(II) with 2 × L, at a net charge of +2", "Binding of NH₂OH, to give Hg(II) with n × hydroxylamine, at a net charge of +2"], "method": {"solvent": "There are two models of the water, both inside a continuum. The fuller one gives each solute 12 explicit outer waters, beyond any that are bound to its centre. The other has no outer waters. The continuum has no hydrogen bonds, and hydrates small or highly charged ions too weakly, so without outer waters a reaction that neutralises charge is often too favourable by many powers of ten.", "structures": "The learned potential OrbMol-v2, with a cheap continuum and corrections from DFT, searched the number of bound waters, the donors, the protons' places, the shape and the conformation. The lowest forms were then relaxed in B3LYP-D4 by PySCF, in C-PCM water with SMD's radii, with def2-SVP on H to F, def2-TZVP on heavier atoms (less the main groups' f functions), and diffuse functions on N, chalcogens and halogens. They were ranked by their free energy in ωB97M-V, the main method, less 8 kJ/mol for each bound water, which is our estimate of its gain from outer waters. The lowest was given outer waters, as were any close second and any likely form with one or two more bound waters, which may last only among outer ones. The lowest of those was then taken, by that method and the potential's vibrations, or by DFT's own where those were in doubt. It's used in every method. The model with no outer waters uses the form from which that cluster was begun, which needn't be its own lowest. Except under its clusters, a species is described below as it is with no outer waters.", "outer_waters": "The learned potential searched about 250 arrangements of the outer waters on that form, and B3LYP-D4 relaxed the whole of the likeliest cluster in which the solute keeps its protons and ligands. Its vibrations are from one-sided differences of DFT's forces, less the potential's estimate of their anharmonic error. A solute X has the chemical potential of X(H₂O)₁₂, less that of (H₂O)₁₂ at a twelfth of the liquid's concentration. One minimum so stands for the liquid's many arrangements. Bound waters may come off as it relaxes, which leaves more than 12 outer ones, and those further ones are subtracted at water's own chemical potential. The solute's conformation isn't searched again among the waters, so it may keep an inner hydrogen bond that they would really open. A free ligand, or an ion with only water's ligands, usually has the mean of two or three independent searches. Any CCSD(T) value with outer waters is ωB97M-V's, plus what CCSD(T) changes in the reaction without them, in which each proton is for this counted as H₃O⁺ less H₂O. There is none if a species has another form among the waters.", "free_energies": "All methods share the terms for nuclear motion: a rigid rotor with B3LYP-D4's unscaled harmonic vibrations, from differences of its forces, with Grimme's free-rotor entropy for modes under about 100 cm⁻¹. Small imaginary wavenumbers, which waters' nearly free turns often give, count as real. The terms include the spin's multiplicity and the symmetry number, which for a complex and its clusters is that of its donors on the nearest ideal polyhedron, halved if it's chiral and its ligand isn't. A linear complex has the whole molecule's, if that is larger. Other forms, conformers and orbital degeneracy aren't counted. Solutes are at 1 mol/L, and water is the pure liquid.", "energies": "Final energies are single points by PySCF, in the def2-TZVPD basis with density fitting, in SMD's continuum of water at 25 °C, with SMD18's radii for Br and I and at least 2 Å for each metal. Elements past Kr have def2's scalar-relativistic core potentials, and there is no other relativity, no spin–orbit coupling and no counterpoise correction. The second continuum is C-PCM, with 1.2 times the van der Waals radii (1.32 Å for H, and at least 2.4 Å for metals) and no surface tensions. The values in a vacuum are on the same structures. There most ions with two or more negative charges don't bind their last electrons, which only the basis holds in. CCSD(T) is a composite estimate of its basis limit in a vacuum, with ωB97M-V's solvation energy added: Hartree–Fock in quadruple zeta, MP2's correlation extrapolated from triple and quadruple zeta (both by PySCF), and Psi4's DLPNO-CCSD(T) less its local MP2 in triple zeta, with its normal cut-offs, but for a tight one on pairs and looser ones on triples. The bases are jun-cc-pV(n+d)Z for H, B to F and Al to Cl, cc-pwCVnZ for the d block, and aug-cc-pwCVnZ less its highest diffuse shell for the heavier p block, with core potentials from Cu on. The d block's outer cores and the heavier p block's d shells are correlated, and other cores are frozen. On 14 small reactions of ours, the local approximation was 0.014 eV (0.6% of their mean size) from canonical CCSD(T) on average, and at most 0.04 eV (3%), and bound every complex a little too weakly.", "water": "With outer waters, a water molecule's chemical potential is the step from (H₂O)₁₂ to (H₂O)₁₃, by the means of about 16 searches of each. Without them, it's that of one molecule in the continuum, at 55.34 mol/L.", "properties": "Charges, spins and Wiberg's bond orders are of ωB97M-V's orbitals in SMD, in intrinsic atomic orbitals that are built on the free atoms' Hartree–Fock orbitals. The frontier levels are that calculation's too, where the lowest empty one is often a diffuse state, and the dipole is about the centre of mass.", "tests": "Of 464 species that were searched again with twice the starts, 13 came out over 14 kJ/mol lower with outer waters, which is 2.5 powers of ten in a constant, and 13 as much higher. The largest fall was 25 kJ/mol. Of 925 searches of outer waters on ions that had several, 1 ended over 25 kJ/mol above their middle one, or the lower of two. Such a stray is left out, but wouldn't be noticed in a complex with a ligand, which nearly always has only one. In 189 reactions with no outer waters, ωB97M-V/def2-QZVPPD was 2.9 kJ/mol from the main method on average (4.2% of their free energies' mean size). In 189 reactions with no outer waters, ωB97M-V by Psi4 was 0.9 kJ/mol from the main method on average (1.3% of their free energies' mean size).", "runs": "The runs below include those on rival forms, whose warnings needn't apply to the forms that are used."}, "results": [{"model": "with 12 outer waters", "equation": "[Hg(NH₂OH)(H₂O)₅]²⁺ + NH₂OH ⇌ [Hg(NH₂OH)₂(H₂O)₂]²⁺ + 3 H₂O", "known_error": "Against 553 binding constants that were measured, or follow from measured constants, ωB97M-V's values with 12 outer waters were 2.5 powers of ten off on average (50% of their mean size), with a mean error of +1.8. The other methods' average misses were: PBE0-D3(BJ) 3.3, r²SCAN-D4 2.9, CCSD(T) 2.5 (on 131). Between like-charged cases that differ only in the ion or the ligand, the 2741 changes were off by 67% of their measured mean size, and 92% of the 1754 of a power of ten or more had the right sign. Within one oxidation state, the 2708 changes were off by 67% of their measured mean size, and 92% of the 1736 of a power of ten or more had the right sign. The check of ωB97M-V, whose marks were 2 powers of ten, 50% and 85%, was missed. For the 270 with a ligand that we class, like this one, as binding by one donor, the mean error was +0.3, with a standard deviation of 1.9. For the 78 with this case's charges, the mean error was +2.4, with a standard deviation of 1.8. For the 16 with this ion, the mean error was +0.4, with a standard deviation of 3.3. Too few have this ligand to give an error for those.", "scatter": "Independent searches of one solute's outer waters scatter by about 6 kJ/mol, which here is a standard deviation of about 1.5 in the value.", "log₁₀ K of binding": {"ωB97M-V": 3.9, "PBE0-D3(BJ)": 6.9, "r²SCAN-D4": 5.7}, "agreement": "The 3 methods agree in sign, and span 3.0, or 77% of ωB97M-V's value. They share the structures and the model of the water, whose errors aren't in that spread."}, {"model": "with no outer waters", "equation": "[Hg(NH₂OH)(H₂O)₅]²⁺ + NH₂OH ⇌ [Hg(NH₂OH)₂(H₂O)₃]²⁺ + 2 H₂O", "known_error": "Against 553 binding constants that were measured, or follow from measured constants, ωB97M-V's values with no outer waters were 9.3 powers of ten off on average (185% of their mean size), with a mean error of +9.3. The other methods' average misses were: PBE0-D3(BJ) 10.0, r²SCAN-D4 10.1, LC-ωPBE-D3(BJ) 10.4, CCSD(T) 9.1 (on 188). Between like-charged cases that differ only in the ion or the ligand, the 2741 changes were off by 121% of their measured mean size, and 93% of the 1754 of a power of ten or more had the right sign. Within one oxidation state, the 2708 changes were off by 120% of their measured mean size, and 93% of the 1736 of a power of ten or more had the right sign. The check of ωB97M-V, whose marks were 2 powers of ten, 50% and 85%, was missed. For the 270 with a ligand that we class, like this one, as binding by one donor, the mean error was +6.9, with a standard deviation of 5.1. For the 78 with this case's charges, the mean error was +4.3, with a standard deviation of 3.5. For the 16 with this ion, the mean error was +5.6, with a standard deviation of 5.1. Too few have this ligand to give an error for those.", "log₁₀ K of binding": {"ωB97M-V": 7.5, "PBE0-D3(BJ)": 10.3, "r²SCAN-D4": 9.0, "LC-ωPBE-D3(BJ)": 9.7, "CCSD(T)": 10.3}, "agreement": "The 5 methods agree in sign, and span 2.8, or 37% of ωB97M-V's value. They share the structures and the model of the water, whose errors aren't in that spread.", "in_another_continuum": {"ωB97M-V in C-PCM": 6.0}}], "free_energy's_parts_kJ_per_mol": {"ωB97M-V energy in a vacuum": 3.5, "ωB97M-V SMD solvation": -43.5, "B3LYP-D4 nuclear motion, with spin and symmetry": -2.8, "total with no outer waters": -42.8, "ωB97M-V change to the model with outer waters": 20.7, "total with 12 outer waters": -22.1}, "species": [{"species": "[Hg(NH₂OH)(H₂O)₅]²⁺", "spin": "singlet", "coordination_number": 6, "shape": "distorted octahedral", "opposite_each_other": ["H₂O and H₂O", "H₂O and H₂O", "H₂O and amine N of NH₂OH"], "bonds_to_the_centre": [{"donor": "amine N of NH₂OH", "B3LYP-D4_lengths_Å": [2.235], "ωB97M-V_bond_orders": [0.32]}, {"donor": "H₂O", "B3LYP-D4_lengths_Å": [2.299, 2.456, 2.516, 2.535, 2.68], "ωB97M-V_bond_orders": [0.17, 0.1, 0.08, 0.07, 0.04]}], "ωB97M-V_charges_e": {"Hg": 1.47, "NH₂OH": 0.15, "H₂O, on average": 0.08}, "the_ligands'_movable_protons_are_on": {"O on N": 1}, "most_positive_proton": {"on": "O", "ωB97M-V_charge_e": 0.44, "B3LYP-D4_bond_length_Å": 0.973}, "ωB97M-V_levels_eV": {"highest filled": -10.716, "lowest empty": -0.246}, "ωB97M-V_dipole_D": 5.51, "ωB97M-V_SMD_solvation_energy_kJ_per_mol": -893.9, "CCSD_T1_diagnostic": 0.0124, "B3LYP-D4_zero_point_energy_kJ_per_mol": 425.2, "symmetry_number": 4, "searched": {"relaxations by the learned potential": 176, "constitutions ranked by DFT": 20, "forms that DFT began to relax": 9}, "other_forms": [{"form": "[Hg(NH₂OH)(H₂O)₄]²⁺", "spin": "singlet", "shape": "trigonal bipyramidal", "donors": {"amine N of NH₂OH": 1, "H₂O": 4}, "the_ligands'_movable_protons_are_on": {"O on N": 1}, "free_energy_above_it_with_no_outer_waters_kJ_per_mol": {"ωB97M-V": 4.3, "PBE0-D3(BJ)": 6.4, "r²SCAN-D4": 10.5, "LC-ωPBE-D3(BJ)": 2.1}}, {"form": "[Hg(NH₂OH)(H₂O)₃]²⁺", "spin": "singlet", "shape": "tetrahedral", "donors": {"amine N of NH₂OH": 1, "H₂O": 3}, "the_ligands'_movable_protons_are_on": {"O on N": 1}, "free_energy_above_it_with_no_outer_waters_kJ_per_mol": {"ωB97M-V": 5.2, "PBE0-D3(BJ)": 5.2, "r²SCAN-D4": 14.2, "LC-ωPBE-D3(BJ)": -2.1}}], "forms_compared_with_outer_waters": {"about": "Each is from its own search, and as DFT left it. Their free energies are by ωB97M-V and the learned potential's vibrations, and are unsure by about 10 kJ/mol. ", "forms": [{"form": "[Hg(NH₂OH)(H₂O)₅]²⁺", "spin": "singlet", "shape": "octahedral", "donors": {"amine N of NH₂OH": 1, "H₂O": 5}, "the_ligands'_movable_protons_are_on": {"O on N": 1}, "free_energy_kJ_per_mol": 0}, {"form": "[Hg(NH₂OH)(H₂O)₃]²⁺", "spin": "singlet", "shape": "seesaw", "donors": {"amine N of NH₂OH": 1, "H₂O": 3}, "the_ligands'_movable_protons_are_on": {"O on N": 1}, "free_energy_kJ_per_mol": 3}]}, "its_clusters_with_outer_waters": [{"hydrogen_bonds_given_to_the_outer_waters": 11, "hydrogen_bonds_taken_from_them": 4, "ωB97M-V_charge_on_them_e": 0.53, "B3LYP-D4_bonds_to_the_centre_Å": {"amine N of NH₂OH": [2.242], "H₂O": [2.26, 2.532, 2.566, 2.571, 2.631]}, "ωB97M-V_chemical_potential_less_that_with_no_outer_waters_kJ_per_mol": -20.8}]}, {"species": "NH₂OH", "spin": "singlet", "the_ligands'_movable_protons_are_on": {"O on N": 1}, "most_positive_proton": {"on": "O", "ωB97M-V_charge_e": 0.421, "B3LYP-D4_bond_length_Å": 0.969}, "ωB97M-V_most_negative_donor's_charge_e": -0.55, "ωB97M-V_levels_eV": {"highest filled": -10.035, "lowest empty": 1.509}, "ωB97M-V_dipole_D": 0.78, "ωB97M-V_SMD_solvation_energy_kJ_per_mol": -21.9, "CCSD_T1_diagnostic": 0.0104, "B3LYP-D4_zero_point_energy_kJ_per_mol": 104.1, "symmetry_number": 1, "searched": {"relaxations by the learned potential": 132, "constitutions ranked by DFT": 2, "forms that DFT began to relax": 3}, "its_clusters_with_outer_waters": [{"hydrogen_bonds_given_to_the_outer_waters": 2, "hydrogen_bonds_taken_from_them": 2, "ωB97M-V_charge_on_them_e": -0.06, "ωB97M-V_chemical_potential_less_that_with_no_outer_waters_kJ_per_mol": 6.5}, {"hydrogen_bonds_given_to_the_outer_waters": 2, "hydrogen_bonds_taken_from_them": 2, "ωB97M-V_charge_on_them_e": -0.05, "ωB97M-V_chemical_potential_less_that_with_no_outer_waters_kJ_per_mol": 9.8}, {"hydrogen_bonds_given_to_the_outer_waters": 1, "hydrogen_bonds_taken_from_them": 2, "ωB97M-V_charge_on_them_e": -0.06, "ωB97M-V_chemical_potential_less_that_with_no_outer_waters_kJ_per_mol": 15.2}]}, {"species": "[Hg(NH₂OH)₂(H₂O)₃]²⁺", "spin": "singlet", "coordination_number": 5, "shape": "distorted square pyramidal", "opposite_each_other": ["H₂O and H₂O", "amine N of NH₂OH and amine N of NH₂OH"], "bonds_to_the_centre": [{"donor": "amine N of NH₂OH", "B3LYP-D4_lengths_Å": [2.152, 2.153], "ωB97M-V_bond_orders": [0.37, 0.37]}, {"donor": "H₂O", "B3LYP-D4_lengths_Å": [2.568, 2.745, 2.748], "ωB97M-V_bond_orders": [0.04, "under 0.03", "under 0.03"]}], "ωB97M-V_charges_e": {"Hg": 1.37, "NH₂OH, on average": 0.2, "H₂O, on average": 0.08}, "the_ligands'_movable_protons_are_on": {"O on N": 2}, "most_positive_proton": {"on": "O", "ωB97M-V_charge_e": 0.434, "B3LYP-D4_bond_length_Å": 0.97}, "ωB97M-V_levels_eV": {"highest filled": -11.094, "lowest empty": -0.043}, "ωB97M-V_dipole_D": 2.05, "ωB97M-V_SMD_solvation_energy_kJ_per_mol": -897.7, "CCSD_T1_diagnostic": 0.0127, "B3LYP-D4_zero_point_energy_kJ_per_mol": 413.8, "symmetry_number": 2, "searched": {"relaxations by the learned potential": 220, "constitutions ranked by DFT": 31, "forms that DFT began to relax": 9}, "other_forms": [{"form": "[Hg(NH₂OH)₂(H₂O)₂]²⁺", "spin": "singlet", "shape": "seesaw", "donors": {"amine N of NH₂OH": 2, "H₂O": 2}, "the_ligands'_movable_protons_are_on": {"O on N": 2}, "free_energy_above_it_with_no_outer_waters_kJ_per_mol": {"ωB97M-V": 6.0, "PBE0-D3(BJ)": 3.6, "r²SCAN-D4": 7.2, "LC-ωPBE-D3(BJ)": 3.0}}, {"form": "[Hg(NH₂OH)₂(H₂O)]²⁺", "spin": "singlet", "shape": "T-shaped", "donors": {"amine N of NH₂OH": 2, "H₂O": 1}, "the_ligands'_movable_protons_are_on": {"O on N": 2}, "free_energy_above_it_with_no_outer_waters_kJ_per_mol": {"ωB97M-V": 15.1, "PBE0-D3(BJ)": 13.5, "r²SCAN-D4": 21.4, "LC-ωPBE-D3(BJ)": 9.5}}], "B3LYP-D4_harmonic_wavenumbers_cm⁻¹": "11i 25 31 44 52 58 66 83 100 107 183 193 203 225 229 246 272 275 280 292 307 347 395 448 501 678 697 733 748 1032 1038 1259 1261 1317 1323 1525 1526 1568 1571 1572 1604 1606 3253 3264 3423 3426 3495 3499 3757 3758 3760 3837 3841 3844", "B3LYP-D4_atoms_Å": "Hg 0.000 0.000 0.000; N 0.721 -1.262 1.587; O 0.308 -0.939 2.890; H 1.749 -1.248 1.584; H 0.426 -2.227 1.384; N -0.468 1.400 -1.567; O -0.750 0.822 -2.816; H -1.306 1.928 -1.294; H 0.299 2.076 -1.680; O -2.068 -1.440 -0.493; O -1.553 0.781 2.125; O 0.684 -1.348 -2.295; H -0.451 -0.304 2.782; H -0.216 -0.017 -2.839; H -2.785 -1.220 0.124; H -2.415 -1.200 -1.368; H -2.490 0.535 2.072; H -1.533 1.700 2.435; H 0.316 -2.240 -2.398; H 1.621 -1.416 -2.535", "forms_compared_with_outer_waters": {"about": "Each is from its own search, and as DFT left it. Their free energies are by ωB97M-V and the learned potential's vibrations, and are unsure by about 10 kJ/mol. ", "forms": [{"form": "[Hg(NH₂OH)₂(H₂O)₂]²⁺", "spin": "singlet", "shape": "square planar", "donors": {"amine N of NH₂OH": 2, "H₂O": 2}, "the_ligands'_movable_protons_are_on": {"O on N": 2}, "free_energy_kJ_per_mol": 0}, {"form": "[Hg(NH₂OH)₂(H₂O)₂]²⁺", "spin": "singlet", "shape": "seesaw", "donors": {"amine N of NH₂OH": 2, "H₂O": 2}, "the_ligands'_movable_protons_are_on": {"O on N": 2}, "free_energy_kJ_per_mol": 6}]}, "its_clusters_with_outer_waters": [{"its_form_in_this_cluster": {"form": "[Hg(NH₂OH)₂(H₂O)₂]²⁺", "spin": "singlet", "shape": "square planar", "donors": {"amine N of NH₂OH": 2, "H₂O": 2}, "the_ligands'_movable_protons_are_on": {"O on N": 2}}, "hydrogen_bonds_given_to_the_outer_waters": 10, "hydrogen_bonds_taken_from_them": 5, "ωB97M-V_charge_on_them_e": 0.46, "B3LYP-D4_bonds_to_the_centre_Å": {"amine N of NH₂OH": [2.122, 2.13], "H₂O": [2.768, 2.783]}, "ωB97M-V_chemical_potential_less_that_with_no_outer_waters_kJ_per_mol": -7.7}], "the_first_cluster's_B3LYP-D4_atoms_Å": "Hg 0.000 0.000 0.000; N 0.795 -1.381 1.401; O -0.029 -1.795 2.461; H 1.688 -1.003 1.774; H 1.029 -2.247 0.882; N -0.767 1.442 -1.367; O -0.919 0.955 -2.683; H -1.715 1.740 -1.045; H -0.114 2.254 -1.389; O -2.244 -1.585 -0.341; O -1.123 0.414 3.276; O 0.505 -1.173 -2.597; H -0.427 -0.955 2.863; H -0.339 0.124 -2.746; H -1.689 -2.339 -0.644; H -2.687 -1.229 -1.143; H -1.966 0.350 2.758; H -1.383 0.431 4.210; H 0.173 -2.024 -2.220; H 1.485 -1.156 -2.469; O 2.525 1.095 -0.414; H 2.799 0.523 -1.164; H 2.216 1.951 -0.790; O 3.177 -0.971 -2.140; H 3.527 -1.569 -1.433; H 3.816 -1.005 -2.867; O 3.924 -2.449 0.042; H 3.881 -1.729 0.718; H 4.822 -2.811 0.092; O 0.989 -4.407 2.976; H 1.700 -4.434 3.634; H 0.606 -3.511 3.053; O -3.228 0.059 1.603; H -2.903 -0.663 1.013; H -4.053 -0.268 1.991; O -3.476 1.858 -0.539; H -3.759 1.228 -1.230; H -3.456 1.311 0.277; O -0.427 -3.420 -1.331; H -0.674 -4.210 -1.835; H 0.317 -3.694 -0.736; O 1.650 -3.996 0.309; H 2.532 -3.562 0.238; H 1.536 -4.264 1.251; O 1.331 3.378 -1.390; H 1.304 4.170 -0.834; H 1.518 3.695 -2.314; O 1.685 4.121 -3.966; H 2.469 3.720 -4.372; H 0.914 3.636 -4.353; O -3.451 -0.250 -2.465; H -2.627 0.151 -2.814; H -3.906 -0.638 -3.228; O 3.426 -0.317 1.701; H 3.215 0.382 1.035; H 3.992 0.095 2.371; O -0.565 2.801 -4.771; H -0.503 2.288 -5.591; H -0.694 2.133 -4.062"}], "run_times": ["a search by a learned potential (OrbMol-v2, with a cheap continuum), with single points and forces by B3LYP-D4 in C-PCM water in PySCF (21 atoms): 563 s on 8 vCPUs (AMD EPYC).", "relaxation of the likeliest forms by B3LYP-D4 in C-PCM water, in PySCF, 2 runs (21 to 23 atoms): 918 to 1,143 s each on 8 vCPUs (Intel Xeon).", "a search by a learned potential (OrbMol-v2, with a cheap continuum), with single points by B3LYP-D4 in C-PCM water in PySCF, 2 runs (3 to 5 atoms): 18 to 40 s each on 8 vCPUs (AMD EPYC).", "relaxation of the likeliest forms by B3LYP-D4 in C-PCM water, in PySCF, 2 runs (3 to 5 atoms): 17 to 33 s each on 4 vCPUs (AMD EPYC).", "vibrations by B3LYP-D4 in C-PCM water, in PySCF, 3 runs (3 to 14 atoms): 5 to 345 s each on 4 vCPUs (AMD EPYC).", "def2-TZVPD single points in PySCF, in four functionals in SMD water, and in ωB97M-V also in C-PCM and a vacuum, 11 runs (3 to 21 atoms): 11 to 593 s each on 4 vCPUs (AMD EPYC, Intel Xeon).", "vibrations by B3LYP-D4 in C-PCM water, in PySCF, 5 runs (15 to 21 atoms): 123 to 535 s each on 16 vCPUs (AMD EPYC, Intel Xeon).", "a search of outer waters by a learned potential (OrbMol-v2, with a cheap continuum), 7 runs (41 to 59 atoms): 482 to 1,115 s each on 32 vCPUs (AMD EPYC, Intel Xeon).", "relaxation with outer waters by B3LYP-D4 in C-PCM water, in PySCF, 7 runs (41 to 59 atoms): 406 to 990 s each on 16 vCPUs (AMD EPYC).", "def2-TZVPD single points in PySCF, in three functionals in SMD water, 3 runs (51 to 57 atoms): 1,121 to 1,152 s each on 16 vCPUs (AMD EPYC).", "vibrations with outer waters by B3LYP-D4 in C-PCM water, in PySCF, 8 runs (41 to 59 atoms): 809 to 4,395 s each on 32 vCPUs (AMD EPYC, Intel Xeon).", "def2-TZVPD single points in PySCF, in three functionals in SMD water, 3 runs (41 atoms): 702 to 901 s each on 8 vCPUs (AMD EPYC, Intel Xeon).", "a search by a learned potential (OrbMol-v2, with a cheap continuum), with single points and forces by B3LYP-D4 in C-PCM water in PySCF (23 atoms): 544 s on 16 vCPUs (AMD EPYC).", "a search for forms with more bound waters by a learned potential (OrbMol-v2, with a cheap continuum), with single points by B3LYP-D4 in C-PCM water in PySCF (23 atoms): 57 s on 8 vCPUs (Intel Xeon).", "def2-TZVPD single points in PySCF, in three functionals in SMD water (59 atoms): 842 s on 32 vCPUs (AMD EPYC)."]}